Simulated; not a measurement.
{"material": "Pt₅Ga₃ on SiGe(110)", "family": "metallic compounds on silicon and germanium", "design": {"semiconductor": "SiGe", "face": "(110)", "contact": "Pt5Ga3"}, "name": "Pt₅Ga₃ on SiGe(110)", "semiconductor": "SiGe", "semiconductor_face": "(110)", "contact": "Pt5Ga3", "contact_structure": "relaxed from COD 1523253", "contact_space_group": "Cmmm", "spin": "none, so any magnetic order is left out", "terminating_element": null, "segregated_element": null, "method": "Periodic cells of alternating semiconductor and contact, each with two interfaces and its own orientation of the contact, which takes the strain. The learned potential PET-MAD chose each cell's endings and arrangement. Our DFT code then relaxed all but the semiconductor's middle in r²SCAN (PAW, 480 eV). A barrier joins r²SCAN's Fermi level to the bulk's HSE06 band edges through the electrostatic potential in that middle, with spin–orbit coupling in the valence edge. It and the interface energy are means of the cell's two interfaces. The interface energy is against the bulk semiconductor and the strained contact, whose strain energy is the learned potential's, at the chemical potentials given, which are in the middle of any range that is left free, and against the pure element for any added atoms. That with no reservoir has each cell at the potentials that favour it least, of those that the two crystals allow. A relaxation has settled once its forces are under 0.12 eV/Å and the next step promises under 0.03 eV, or once they are under 0.35 eV/Å and two steps have gained under 0.03 eV.", "check_against_measurements": {"summary": "This method failed its comparison with measurements on such contacts. Against published barriers of 12 compound contacts on Si and Ge, half of them sputtered nitrides and most with one reading, it was 0.30 eV off (root mean square). The difference between two contacts was 0.36 eV off, which is worse than the 0.26 eV of predicting none, and had the right sign in only 7 of 18 pairs that differ by 0.2 eV or more. Three of the nitrides, including the worst miss, had an amorphous layer at the interface, which the calculation lacks, but it fails without them too. SiGe and interface energies are unchecked. So these values are this method's, and aren't known to be a real contact's.", "properties": {}}, "notes": ["every interface is clean and at 0 K; the search lets the outer 3 to 4 Å of each crystal mix, which for a reactive metal can take up most or all of the contact, as that may be only 11 Å thick", "the search is short and can miss the lowest arrangement, and the barriers have no image lowering or band bending", "the k-mesh is shifted to leave out the zone's centre, so states at a band's very edge aren't sampled; a negative barrier means that the Fermi level lies in the band, and its size is rough", "VASP supplied the band edges' small steps from the k-mesh to the true extrema, and the spin–orbit shift", "SiGe is an ordered crystal, which stands for the alloy with equal parts"], "caution": "Some of these results are doubtful; see the notes after them.", "electron_barrier_eV": 0.88, "hole_barrier_eV": 0.16, "hse06_band_gap_eV": 1.03, "interface_energy_J_per_m2": -0.22, "interface_energy_with_no_reservoir_J_per_m2": 0.12, "values_are": "means over the cells", "cells_without_a_result": 0, "barrier_standard_error_eV": 0.08, "barrier_standard_error_is": "from the 0.14 eV by which such a contact's cells usually scatter", "chemical_potentials_against_the_elements_eV": {"Si": 0.01, "Ge": 0.01, "Pt": -0.47, "Ga": -0.79}, "cells": [{"contact_face": "(201)", "contact_strains_percent": [1.8, -2.3], "area_angstrom2": 43.5, "formula": "Ga12Ge25Pt27Si26", "electron_barrier_eV": 0.93, "hole_barrier_eV": 0.1, "interface_energy_J_per_m2": -0.39, "k_mesh": [4, 4, 1], "largest_force_eV_per_angstrom": 0.103, "relaxation_settled": true, "thickest_mixed_layer_angstrom": 3.7, "contact_atoms": 39, "contact_atoms_over_3.6_angstrom_from_the_semiconductors": 15, "structure_from_the_learned_potential": {"lattice_angstrom": [[3.921, 5.545, 0.0], [-3.921, 5.545, 0.0], [-1.928, -0.128, 38.348]], "species": ["Ga", "Ga", "Pt", "Ga", "Pt", "Pt", "Pt", "Si", "Ge", "Ge", "Si", "Pt", "Pt", "Si", "Si", "Pt", "Pt", "Ge", "Ge", "Si", "Ge", "Si", "Ge", "Si", "Si", "Ge", "Ge", "Si", "Si", "Ge", "Ge", "Si", "Si", "Ge", "Ge", "Si", "Si", "Ge", "Ge", "Si", "Si", "Ge", "Ge", "Si", "Si", "Ge", "Ge", "Si", "Si", "Ge", "Ge", "Ge", "Ge", "Si", "Si", "Ge", "Si", "Ge", "Pt", "Pt", "Pt", "Si", "Ge", "Pt", "Si", "Si", "Pt", "Pt", "Ga", "Ga", "Pt", "Pt", "Ga", "Pt", "Pt", "Ga", "Ga", "Pt", "Pt", "Pt", "Ga", "Pt", "Pt", "Ga", "Ga", "Pt", "Pt", "Pt", "Ga", "Pt"], "cartesian_positions_angstrom": [[1.749, 6.683, -16.13], [-1.429, 6.47, -15.937], [-1.706, 3.877, -15.42], [-0.34, 9.414, -15.15], [1.008, 3.922, -14.706], [2.762, 5.96, -14.0], [-0.962, 7.454, -13.68], [-0.722, 5.06, -13.539], [1.433, 8.026, -13.453], [0.556, 1.915, -13.298], [2.35, 5.399, -11.769], [0.521, 3.766, -11.562], [-1.344, 5.918, -11.327], [-1.1, 8.393, -11.384], [-1.941, 3.358, -11.237], [0.195, 10.179, -10.392], [2.485, 6.984, -9.91], [-2.868, 7.16, -9.784], [0.442, 5.632, -9.722], [2.057, 8.288, -7.967], [0.014, 9.59, -7.973], [-2.023, 8.312, -7.794], [0.017, 4.236, -7.702], [-3.941, 5.468, -5.967], [0.024, 5.624, -5.817], [-2.001, 6.897, -5.863], [2.01, 6.967, -5.911], [-1.96, 8.317, -3.921], [-1.96, 2.772, -3.921], [0.0, 9.703, -3.921], [0.0, 4.158, -3.921], [0.0, 0.0, -1.96], [0.0, 5.545, -1.96], [-1.96, 6.931, -1.96], [1.96, 6.931, -1.96], [-1.96, 8.317, 0.0], [-1.96, 2.772, 0.0], [0.0, 9.703, 0.0], [0.0, 4.158, 0.0], [-3.921, 5.545, 1.96], [0.0, 5.545, 1.96], [-1.96, 6.931, 1.96], [1.96, 6.931, 1.96], [1.96, 2.772, 3.921], [-1.96, 2.772, 3.921], [0.0, 9.703, 3.921], [0.0, 4.158, 3.921], [-3.954, 5.534, 5.888], [0.029, 5.562, 5.88], [-1.975, 6.872, 5.808], [1.973, 6.994, 5.973], [-0.01, 9.681, 7.822], [0.01, 4.187, 7.84], [1.927, 2.785, 7.668], [1.972, 8.302, 8.09], [-1.75, 7.026, 9.633], [0.277, 5.681, 9.736], [3.567, 5.289, 10.008], [1.979, 7.287, 10.234], [2.107, 3.419, 11.167], [-1.919, 4.856, 11.032], [0.48, 8.674, 11.514], [-0.248, 2.909, 11.788], [0.569, 5.517, 12.171], [-1.811, 6.795, 12.387], [2.007, 6.593, 13.667], [-0.09, 7.846, 13.674], [0.385, 1.6, 13.952], [0.584, 10.184, 14.476], [-0.012, 4.554, 14.428], [2.347, 5.53, 15.74], [2.19, 8.406, 15.369], [-1.728, 8.568, 15.567], [-1.58, 6.058, 15.857], [0.373, 9.622, 17.127], [-0.081, 1.539, 17.141], [0.597, 7.034, 17.036], [0.222, 4.142, 17.01], [-1.769, 7.956, 18.113], [2.303, 5.377, 18.528], [-1.696, 5.429, 18.368], [-1.681, 2.886, 18.817], [0.206, 6.656, 19.654], [0.076, 9.565, 19.807], [0.517, 4.009, 19.814], [0.27, 1.279, 19.916], [-1.738, 4.965, 20.95], [-1.6, 8.267, 21.028], [2.332, 8.074, 21.508], [2.139, 5.626, 21.529]]}, "structure_relaxed_in_r2scan": {"lattice_angstrom": [[3.921, 5.545, 0.0], [-3.921, 5.545, 0.0], [-1.871, -0.024, 38.324]], "species": ["Ga", "Ga", "Pt", "Ga", "Pt", "Pt", "Pt", "Si", "Ge", "Ge", "Si", "Pt", "Pt", "Si", "Si", "Pt", "Pt", "Ge", "Ge", "Si", "Ge", "Si", "Ge", "Si", "Si", "Ge", "Ge", "Si", "Si", "Ge", "Ge", "Si", "Si", "Ge", "Ge", "Si", "Si", "Ge", "Ge", "Si", "Si", "Ge", "Ge", "Si", "Si", "Ge", "Ge", "Si", "Si", "Ge", "Ge", "Ge", "Ge", "Si", "Si", "Ge", "Si", "Ge", "Pt", "Pt", "Pt", "Si", "Ge", "Pt", "Si", "Si", "Pt", "Pt", "Ga", "Ga", "Pt", "Pt", "Ga", "Pt", "Pt", "Ga", "Ga", "Pt", "Pt", "Pt", "Ga", "Pt", "Pt", "Ga", "Ga", "Pt", "Pt", "Pt", "Ga", "Pt"], "cartesian_positions_angstrom": [[1.797, 6.607, -16.11], [-1.401, 6.522, -15.934], [-1.728, 3.914, -15.424], [-0.361, 9.405, -15.122], [0.981, 3.839, -14.643], [2.662, 5.904, -13.897], [-0.962, 7.468, -13.632], [-0.67, 5.114, -13.582], [1.432, 8.074, -13.466], [0.528, 1.812, -13.261], [2.329, 5.326, -11.672], [0.537, 3.698, -11.527], [-1.32, 5.907, -11.342], [-1.071, 8.394, -11.322], [-1.9, 3.354, -11.232], [0.264, 10.187, -10.368], [2.49, 6.973, -9.888], [-2.855, 7.113, -9.74], [0.457, 5.59, -9.723], [2.036, 8.315, -7.958], [-0.01, 9.592, -7.946], [-2.031, 8.306, -7.78], [0.006, 4.236, -7.675], [-3.94, 5.483, -5.95], [0.027, 5.64, -5.802], [-2.0, 6.898, -5.847], [2.013, 6.975, -5.905], [-1.96, 8.317, -3.921], [-1.96, 2.772, -3.921], [0.0, 9.703, -3.921], [0.0, 4.158, -3.921], [0.0, 0.0, -1.96], [0.0, 5.545, -1.96], [-1.96, 6.931, -1.96], [1.96, 6.931, -1.96], [-1.96, 8.317, 0.0], [-1.96, 2.772, 0.0], [0.0, 9.703, 0.0], [0.0, 4.158, 0.0], [-3.921, 5.545, 1.96], [0.0, 5.545, 1.96], [-1.96, 6.931, 1.96], [1.96, 6.931, 1.96], [1.96, 2.772, 3.921], [-1.96, 2.772, 3.921], [0.0, 9.703, 3.921], [0.0, 4.158, 3.921], [-3.954, 5.53, 5.872], [0.008, 5.566, 5.874], [-1.989, 6.873, 5.79], [1.966, 6.982, 5.975], [-0.007, 9.659, 7.799], [-0.032, 4.199, 7.847], [1.891, 2.815, 7.605], [1.96, 8.277, 8.086], [-1.762, 7.115, 9.6], [0.217, 5.728, 9.72], [3.562, 5.298, 9.948], [1.953, 7.252, 10.258], [2.105, 3.439, 11.177], [-1.971, 4.94, 11.004], [0.48, 8.697, 11.478], [-0.265, 2.973, 11.803], [0.525, 5.495, 12.16], [-1.785, 6.828, 12.405], [1.997, 6.52, 13.664], [-0.037, 7.885, 13.645], [0.375, 1.526, 13.925], [0.594, 10.17, 14.532], [0.007, 4.532, 14.419], [2.338, 5.497, 15.762], [2.227, 8.366, 15.316], [-1.759, 8.534, 15.508], [-1.542, 6.044, 15.832], [0.42, 9.578, 17.109], [-0.173, 1.554, 17.213], [0.644, 7.001, 17.053], [0.199, 4.081, 17.011], [-1.725, 7.944, 18.053], [2.323, 5.25, 18.527], [-1.684, 5.445, 18.363], [-1.68, 2.949, 18.88], [0.256, 6.653, 19.622], [0.105, 9.558, 19.902], [0.518, 4.005, 19.836], [0.296, 1.232, 19.816], [-1.671, 5.016, 20.98], [-1.619, 8.234, 21.035], [2.336, 8.122, 21.56], [2.255, 5.673, 21.541]]}}, {"contact_face": "(110)", "contact_strains_percent": [1.0, -0.9], "area_angstrom2": 43.5, "formula": "Ga13Ge22Pt22Si26", "electron_barrier_eV": 0.89, "hole_barrier_eV": 0.14, "interface_energy_J_per_m2": -0.15, "rough_electron_barriers_at_the_semiconductors_upper_and_lower_faces_from_the_field_in_its_middle_eV": [0.96, 0.83], "k_mesh": [4, 4, 1], "largest_force_eV_per_angstrom": 0.069, "relaxation_settled": true, "thickest_mixed_layer_angstrom": 0.6, "contact_atoms": 35, "contact_atoms_over_3.6_angstrom_from_the_semiconductors": 18, "structure_from_the_learned_potential": {"lattice_angstrom": [[3.921, 5.545, 0.0], [-3.921, 5.545, 0.0], [1.929, -1.303, 35.866]], "species": ["Pt", "Pt", "Ga", "Ga", "Pt", "Pt", "Pt", "Pt", "Ga", "Ga", "Pt", "Pt", "Si", "Si", "Si", "Si", "Ge", "Ge", "Ge", "Ge", "Si", "Si", "Si", "Si", "Ge", "Ge", "Si", "Si", "Ge", "Ge", "Si", "Si", "Ge", "Ge", "Si", "Si", "Ge", "Ge", "Si", "Si", "Ge", "Ge", "Si", "Si", "Ge", "Ge", "Si", "Si", "Ge", "Ge", "Si", "Ge", "Ge", "Si", "Ge", "Si", "Si", "Ge", "Pt", "Pt", "Si", "Ga", "Si", "Pt", "Pt", "Ga", "Ga", "Pt", "Pt", "Ga", "Ga", "Pt", "Pt", "Pt", "Pt", "Ga", "Ga", "Pt", "Pt", "Ga", "Ga", "Pt", "Pt"], "cartesian_positions_angstrom": [[0.018, 1.043, -15.609], [0.018, 6.687, -15.585], [0.017, 3.727, -15.021], [0.017, 9.315, -15.017], [1.957, 5.225, -13.998], [-1.929, 5.225, -13.997], [-1.945, 8.017, -13.696], [1.981, 8.017, -13.696], [0.016, 1.065, -12.933], [0.016, 6.627, -12.907], [0.01, 4.276, -11.99], [0.01, 9.815, -11.995], [1.968, 3.079, -11.431], [-1.948, 3.079, -11.431], [0.009, 11.034, -9.976], [0.008, 5.489, -9.972], [1.969, 6.913, -9.741], [-1.951, 6.914, -9.741], [0.006, 9.715, -7.903], [0.006, 4.17, -7.9], [1.964, 2.77, -7.821], [-1.956, 2.77, -7.821], [-3.919, 5.532, -5.911], [0.002, 5.533, -5.91], [-1.957, 6.925, -5.87], [1.964, 6.926, -5.87], [-1.96, 8.317, -3.921], [-1.96, 2.772, -3.921], [0.0, 9.703, -3.921], [0.0, 4.158, -3.921], [0.0, 0.0, -1.96], [0.0, 5.545, -1.96], [-1.96, 6.931, -1.96], [1.96, 6.931, -1.96], [-1.96, 8.317, 0.0], [-1.96, 2.772, 0.0], [0.0, 9.703, 0.0], [0.0, 4.158, 0.0], [-3.921, 5.545, 1.96], [0.0, 5.545, 1.96], [-1.96, 6.931, 1.96], [1.96, 6.931, 1.96], [1.96, 2.772, 3.921], [-1.96, 2.772, 3.921], [0.0, 9.703, 3.921], [0.0, 4.158, 3.921], [-3.919, 5.541, 5.888], [-0.009, 5.541, 5.888], [-1.962, 6.935, 5.87], [1.958, 6.934, 5.918], [1.954, 2.818, 7.8], [0.023, 9.704, 7.854], [-0.032, 4.161, 7.853], [1.956, 8.272, 7.94], [-1.969, 6.984, 9.714], [0.04, 11.03, 9.868], [-0.058, 5.488, 9.865], [1.952, 6.829, 9.904], [0.253, 9.52, 11.678], [-0.267, 3.981, 11.676], [1.952, 2.986, 11.628], [-1.97, 5.727, 12.371], [1.957, 7.85, 12.138], [-0.564, 7.645, 13.485], [0.535, 2.1, 13.482], [-0.317, 10.471, 13.931], [0.293, 4.925, 13.936], [1.947, 6.749, 14.177], [-1.973, 5.711, 14.968], [1.948, 3.02, 15.431], [-1.971, 3.266, 15.515], [-0.109, 1.68, 16.375], [0.091, 7.225, 16.374], [0.07, 4.478, 16.52], [-0.097, 10.022, 16.514], [1.949, 5.994, 17.629], [-1.971, 5.99, 17.64], [1.948, 3.058, 18.035], [-1.973, 3.135, 18.158], [0.036, 4.201, 19.217], [-0.063, 9.746, 19.214], [0.011, 1.498, 19.264], [-0.038, 7.042, 19.263]]}, "structure_relaxed_in_r2scan": {"lattice_angstrom": [[3.921, 5.545, 0.0], [-3.921, 5.545, 0.0], [1.934, -1.208, 35.854]], "species": ["Pt", "Pt", "Ga", "Ga", "Pt", "Pt", "Pt", "Pt", "Ga", "Ga", "Pt", "Pt", "Si", "Si", "Si", "Si", "Ge", "Ge", "Ge", "Ge", "Si", "Si", "Si", "Si", "Ge", "Ge", "Si", "Si", "Ge", "Ge", "Si", "Si", "Ge", "Ge", "Si", "Si", "Ge", "Ge", "Si", "Si", "Ge", "Ge", "Si", "Si", "Ge", "Ge", "Si", "Si", "Ge", "Ge", "Si", "Ge", "Ge", "Si", "Ge", "Si", "Si", "Ge", "Pt", "Pt", "Si", "Ga", "Si", "Pt", "Pt", "Ga", "Ga", "Pt", "Pt", "Ga", "Ga", "Pt", "Pt", "Pt", "Pt", "Ga", "Ga", "Pt", "Pt", "Ga", "Ga", "Pt", "Pt"], "cartesian_positions_angstrom": [[0.014, 0.944, -15.651], [0.015, 6.65, -15.599], [0.015, 3.678, -15.044], [0.015, 9.287, -15.046], [1.945, 5.235, -13.984], [-1.918, 5.235, -13.984], [-1.929, 8.031, -13.703], [1.96, 8.031, -13.703], [0.014, 1.067, -12.98], [0.014, 6.605, -12.909], [0.01, 4.278, -11.947], [0.01, 9.85, -11.966], [1.977, 3.071, -11.44], [-1.958, 3.071, -11.44], [0.009, 11.049, -9.94], [0.009, 5.492, -9.93], [1.965, 6.922, -9.732], [-1.947, 6.922, -9.732], [0.006, 9.721, -7.884], [0.006, 4.169, -7.877], [1.968, 2.774, -7.796], [-1.956, 2.774, -7.795], [-3.917, 5.54, -5.898], [0.003, 5.538, -5.896], [-1.956, 6.929, -5.858], [1.962, 6.929, -5.858], [-1.96, 8.317, -3.921], [-1.96, 2.772, -3.921], [0.0, 9.703, -3.921], [0.0, 4.158, -3.921], [0.0, 0.0, -1.96], [0.0, 5.545, -1.96], [-1.96, 6.931, -1.96], [1.96, 6.931, -1.96], [-1.96, 8.317, 0.0], [-1.96, 2.772, 0.0], [0.0, 9.703, 0.0], [0.0, 4.158, 0.0], [-3.921, 5.545, 1.96], [0.0, 5.545, 1.96], [-1.96, 6.931, 1.96], [1.96, 6.931, 1.96], [1.96, 2.772, 3.921], [-1.96, 2.772, 3.921], [0.0, 9.703, 3.921], [0.0, 4.158, 3.921], [-3.915, 5.546, 5.884], [-0.009, 5.547, 5.884], [-1.962, 6.938, 5.858], [1.959, 6.938, 5.919], [1.958, 2.83, 7.768], [0.023, 9.713, 7.851], [-0.028, 4.169, 7.851], [1.958, 8.285, 7.928], [-1.965, 6.971, 9.667], [0.018, 11.057, 9.865], [-0.027, 5.512, 9.865], [1.956, 6.873, 9.921], [0.25, 9.486, 11.635], [-0.261, 3.942, 11.635], [1.954, 2.961, 11.599], [-1.968, 5.671, 12.303], [1.956, 7.842, 12.212], [-0.562, 7.547, 13.427], [0.542, 1.999, 13.425], [-0.322, 10.445, 13.892], [0.302, 4.902, 13.893], [1.951, 6.704, 14.232], [-1.971, 5.695, 14.944], [1.95, 3.033, 15.351], [-1.971, 3.258, 15.485], [-0.088, 1.694, 16.379], [0.068, 7.238, 16.379], [0.063, 4.476, 16.498], [-0.086, 10.021, 16.497], [1.95, 6.007, 17.579], [-1.971, 5.976, 17.601], [1.949, 3.056, 17.991], [-1.972, 3.134, 18.176], [0.061, 4.222, 19.18], [-0.084, 9.766, 19.18], [0.039, 1.518, 19.246], [-0.061, 7.062, 19.245]]}}, {"contact_face": "(021)", "contact_strains_percent": [4.7, -1.6], "area_angstrom2": 43.5, "formula": "Ga12Ge29Pt24Si30", "electron_barrier_eV": 0.8, "hole_barrier_eV": 0.23, "interface_energy_J_per_m2": -0.12, "k_mesh": [4, 4, 1], "largest_force_eV_per_angstrom": 0.096, "relaxation_settled": true, "thickest_mixed_layer_angstrom": 3.2, "contact_atoms": 36, "contact_atoms_over_3.6_angstrom_from_the_semiconductors": 15, "structure_from_the_learned_potential": {"lattice_angstrom": [[3.921, 5.545, 0.0], [-3.921, 5.545, 0.0], [1.022, -1.273, 41.188]], "species": ["Pt", "Pt", "Pt", "Pt", "Ga", "Ga", "Pt", "Ga", "Si", "Pt", "Pt", "Pt", "Si", "Si", "Pt", "Ge", "Ge", "Ge", "Ge", "Si", "Si", "Si", "Ge", "Ge", "Si", "Si", "Ge", "Si", "Ge", "Si", "Si", "Ge", "Ge", "Si", "Si", "Ge", "Ge", "Si", "Si", "Ge", "Ge", "Si", "Si", "Ge", "Ge", "Si", "Si", "Ge", "Ge", "Si", "Si", "Ge", "Ge", "Si", "Si", "Ge", "Ge", "Si", "Si", "Ge", "Ge", "Ge", "Ge", "Si", "Si", "Ge", "Pt", "Si", "Pt", "Ge", "Si", "Pt", "Pt", "Ga", "Ge", "Si", "Ga", "Pt", "Ga", "Pt", "Pt", "Pt", "Pt", "Ga", "Pt", "Ga", "Ga", "Pt", "Pt", "Pt", "Pt", "Ga", "Pt", "Ga", "Ga"], "cartesian_positions_angstrom": [[1.016, 0.517, -18.973], [0.232, 8.931, -18.577], [0.154, 3.152, -18.456], [0.083, 5.999, -18.314], [2.132, 7.243, -17.332], [-1.56, 7.438, -17.186], [2.116, 4.364, -16.784], [-3.336, 5.244, -16.66], [-0.245, 4.501, -16.41], [0.33, 2.093, -15.748], [0.392, 6.59, -15.329], [-2.042, 3.44, -15.319], [-0.545, 9.032, -14.987], [-0.929, 5.107, -13.932], [-3.548, 5.416, -13.898], [2.343, 6.909, -13.792], [-1.932, 7.396, -13.846], [-0.069, 4.167, -11.829], [0.104, 9.736, -11.804], [1.984, 8.208, -11.74], [1.996, 2.925, -11.722], [-0.034, 5.562, -9.863], [-1.968, 6.987, -9.82], [1.976, 6.868, -9.782], [0.046, 11.081, -9.816], [1.967, 8.288, -7.842], [-0.017, 4.167, -7.882], [1.962, 2.801, -7.845], [0.027, 9.701, -7.847], [-3.911, 5.542, -5.884], [-0.005, 5.541, -5.897], [-1.957, 6.941, -5.889], [1.965, 6.92, -5.875], [-1.96, 8.317, -3.921], [-1.96, 2.772, -3.921], [0.0, 9.703, -3.921], [0.0, 4.158, -3.921], [0.0, 0.0, -1.96], [0.0, 5.545, -1.96], [-1.96, 6.931, -1.96], [1.96, 6.931, -1.96], [-1.96, 8.317, 0.0], [-1.96, 2.772, 0.0], [0.0, 9.703, 0.0], [0.0, 4.158, 0.0], [-3.921, 5.545, 1.96], [0.0, 5.545, 1.96], [-1.96, 6.931, 1.96], [1.96, 6.931, 1.96], [1.96, 2.772, 3.921], [-1.96, 2.772, 3.921], [0.0, 9.703, 3.921], [0.0, 4.158, 3.921], [-3.92, 5.534, 5.92], [-0.009, 5.528, 5.894], [-1.958, 6.929, 5.874], [1.953, 6.919, 5.874], [1.965, 2.797, 7.812], [1.941, 8.296, 7.837], [-0.016, 4.137, 7.859], [-0.003, 9.707, 7.92], [-1.954, 6.901, 9.677], [1.903, 6.856, 9.728], [-0.024, 5.429, 9.898], [-3.902, 5.559, 9.923], [1.756, 8.388, 11.704], [0.031, 4.018, 11.797], [-2.448, 7.556, 11.955], [-3.216, 5.216, 12.24], [2.273, 4.597, 12.661], [-0.901, 5.774, 13.022], [-0.272, 8.085, 13.12], [-0.589, 1.943, 13.687], [-2.952, 5.844, 14.807], [2.022, 5.609, 14.975], [1.4, 8.162, 14.92], [-1.12, 8.56, 15.399], [-0.39, 6.028, 15.332], [-0.144, 3.464, 15.755], [-2.603, 4.251, 16.663], [-2.451, 7.132, 17.016], [2.072, 4.43, 17.248], [1.404, 7.097, 17.186], [-0.55, 5.688, 18.058], [-0.375, 3.178, 18.311], [-0.226, 8.584, 18.573], [3.527, 6.111, 18.535], [-2.453, 4.686, 19.522], [1.681, 7.408, 19.888], [1.406, 4.593, 19.919], [-2.049, 7.429, 19.915], [-0.379, 3.067, 21.111], [3.49, 5.775, 21.289], [-0.202, 6.178, 21.024], [-0.754, 8.907, 21.669]]}, "structure_relaxed_in_r2scan": {"lattice_angstrom": [[3.921, 5.545, 0.0], [-3.921, 5.545, 0.0], [1.03, -1.31, 41.221]], "species": ["Pt", "Pt", "Pt", "Pt", "Ga", "Ga", "Pt", "Ga", "Si", "Pt", "Pt", "Pt", "Si", "Si", "Pt", "Ge", "Ge", "Ge", "Ge", "Si", "Si", "Si", "Ge", "Ge", "Si", "Si", "Ge", "Si", "Ge", "Si", "Si", "Ge", "Ge", "Si", "Si", "Ge", "Ge", "Si", "Si", "Ge", "Ge", "Si", "Si", "Ge", "Ge", "Si", "Si", "Ge", "Ge", "Si", "Si", "Ge", "Ge", "Si", "Si", "Ge", "Ge", "Si", "Si", "Ge", "Ge", "Ge", "Ge", "Si", "Si", "Ge", "Pt", "Si", "Pt", "Ge", "Si", "Pt", "Pt", "Ga", "Ge", "Si", "Ga", "Pt", "Ga", "Pt", "Pt", "Pt", "Pt", "Ga", "Pt", "Ga", "Ga", "Pt", "Pt", "Pt", "Pt", "Ga", "Pt", "Ga", "Ga"], "cartesian_positions_angstrom": [[0.999, 0.464, -19.014], [0.314, 8.858, -18.615], [0.155, 3.113, -18.405], [0.07, 5.955, -18.289], [2.076, 7.262, -17.321], [-1.592, 7.405, -17.214], [2.116, 4.341, -16.842], [-3.339, 5.237, -16.691], [-0.197, 4.528, -16.319], [0.323, 2.072, -15.737], [0.32, 6.634, -15.211], [-2.073, 3.438, -15.348], [-0.556, 9.142, -14.995], [-0.96, 5.069, -13.912], [-3.522, 5.436, -13.844], [2.345, 6.947, -13.762], [-1.931, 7.442, -13.881], [-0.074, 4.173, -11.806], [0.106, 9.729, -11.763], [1.995, 8.201, -11.696], [1.988, 2.92, -11.72], [-0.024, 5.562, -9.833], [-1.963, 6.981, -9.815], [1.98, 6.868, -9.745], [0.046, 11.084, -9.787], [1.97, 8.292, -7.825], [-0.012, 4.166, -7.869], [1.968, 2.796, -7.848], [0.028, 9.702, -7.835], [-3.911, 5.543, -5.878], [-0.001, 5.54, -5.892], [-1.957, 6.944, -5.888], [1.964, 6.924, -5.869], [-1.96, 8.317, -3.921], [-1.96, 2.772, -3.921], [0.0, 9.703, -3.921], [0.0, 4.158, -3.921], [0.0, 0.0, -1.96], [0.0, 5.545, -1.96], [-1.96, 6.931, -1.96], [1.96, 6.931, -1.96], [-1.96, 8.317, 0.0], [-1.96, 2.772, 0.0], [0.0, 9.703, 0.0], [0.0, 4.158, 0.0], [-3.921, 5.545, 1.96], [0.0, 5.545, 1.96], [-1.96, 6.931, 1.96], [1.96, 6.931, 1.96], [1.96, 2.772, 3.921], [-1.96, 2.772, 3.921], [0.0, 9.703, 3.921], [0.0, 4.158, 3.921], [-3.924, 5.554, 5.906], [-0.006, 5.547, 5.881], [-1.962, 6.938, 5.868], [1.951, 6.937, 5.868], [1.966, 2.826, 7.778], [1.938, 8.342, 7.802], [-0.012, 4.163, 7.838], [-0.011, 9.737, 7.892], [-1.966, 6.918, 9.641], [1.925, 6.908, 9.69], [0.002, 5.486, 9.869], [-3.914, 5.571, 9.901], [1.752, 8.434, 11.696], [0.055, 3.997, 11.735], [-2.416, 7.545, 11.956], [-3.208, 5.216, 12.227], [2.31, 4.555, 12.633], [-0.927, 5.698, 13.014], [-0.232, 8.002, 13.134], [-0.568, 1.932, 13.667], [-2.951, 5.816, 14.816], [2.008, 5.548, 14.951], [1.41, 8.139, 14.941], [-1.158, 8.538, 15.38], [-0.384, 6.027, 15.295], [-0.218, 3.482, 15.797], [-2.752, 4.227, 16.674], [-2.474, 7.118, 16.999], [2.08, 4.425, 17.233], [1.406, 7.088, 17.196], [-0.589, 5.656, 17.978], [-0.339, 3.17, 18.359], [-0.248, 8.556, 18.607], [3.522, 6.081, 18.581], [-2.41, 4.666, 19.506], [1.664, 7.401, 19.9], [1.474, 4.573, 19.949], [-2.022, 7.404, 19.979], [-0.323, 3.02, 21.142], [3.524, 5.753, 21.289], [-0.182, 6.102, 21.041], [-0.716, 8.871, 21.728]]}}], "notes_on_the_results": {"notes": ["at hole barriers under 0.13 eV the Fermi level is inside r²SCAN's own valence band, whose holes may hold the barrier up", "in 2 of its 3 cells the two crystals have mixed, so the interface isn't abrupt: the barrier there is that of the mixed layer found, and not of the contact's own crystal and face, and the interface energy includes the heat of that reaction, as far as this thin cell and short search let it go", "the search could add or remove atoms at the chemical potentials given, as if from a reservoir, and the interface energy includes what that gained; had the two crystals been their only source, with pure elements left over, the same cells would give 0.12 J/m², or less if those elements reacted in turn"]}, "run_times": ["structure search with the learned potential PET-MAD, 5 runs (83 to 183 atoms): 447 to 1,152 s each on 16 vCPUs (AMD EPYC, Intel Xeon).", "r²SCAN relaxation in our DFT code, 3 runs (83 to 95 atoms): 49 to 72 s each on 16 vCPUs (AMD EPYC).", "r²SCAN single point in our DFT code (90 atoms): 255 s on 16 vCPUs (AMD EPYC).", "r²SCAN single point in our DFT code, 2 runs (83 to 95 atoms): 57 to 370 s each on 16 vCPUs (AMD EPYC, Intel Xeon)."]}